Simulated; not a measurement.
{"formula": "Sr2FeO3Br", "space_group": "P4/nmm", "property": "magnetocrystalline anisotropy and orbital moments", "method": {"name": "r²SCAN with spin–orbit coupling, in the projected form, by second variation", "program": "dft", "known_error": "On insulators with first-row d³ or high-spin d⁵ ions in our tests, it missed the measured anisotropy by up to 0.35 meV per magnetic atom. On eight of those in the DFT code, second variation missed by up to 0.13 meV, which was half of that crystal's measured value, and gave the wrong sign for one with a tiny anisotropy. r²SCAN has no unique form for spins that can tilt. On 60 random magnets with small cells, in the DFT code but with older PAW data and coarser k-meshes, the spin–orbit part in its multicollinear form, which we trust less, differed from the projected form's by a median of 21%, and had the other sign for 6. In the projected form, second variation came within 10% of self-consistent runs for 56 of the 58 of those that had both."}, "notes": ["In the calculated order, spins are opposed in all of the Fe–Fe pairs at 3.93 Å and in none at 5.56 Å. The real crystal's pattern can be another.", "The anisotropy is for 0 K, and includes the dipolar energy. We haven't tested the orbital moments against measurements.", "An element's sites are numbered as they come in the structure.", "The remaining notes are on the crystal's structure and ground state.", "In our tests on oxides, the gap in r²SCAN with a U missed measured ones by 0.5 eV on average, and was about as often too wide as too narrow.", "r²SCAN+U+rVV10 can choose the wrong magnetic order, or give one to a crystal that really has none."], "structure": {"origin_choice": 2, "cell": {"a": 3.929, "c": 15.15}, "sites": [["Sr", "2c", 0.25, 0.25, 0.0905], ["Sr", "2c", 0.25, 0.25, 0.3234], ["Fe", "2c", 0.25, 0.25, 0.8048], ["O", "2c", 0.25, 0.25, 0.9299], ["O", "4f", 0.75, 0.25, 0.2168], ["Br", "2c", 0.25, 0.25, 0.5848]], "relaxed_in": "r²SCAN+U+rVV10 (U = 2.5 eV on Fe)", "starting_structure": "a measured one from the Crystallography Open Database"}, "values": {"anisotropy_constant_MJ_per_m3": -0.17, "anisotropy_energy_meV_per_magnetic_atom": -0.12, "easy_plane_at_right_angles_to": "c", "direction_is_clear_of_the_known_error": false, "orbital_moments_μB": {"spins along c": {"Fe": 0.017, "O1": -0.001}, "spins along [110]": {"Fe": 0.018, "O1": 0.003}}}, "ground_state": {"method": "r²SCAN+U+rVV10", "program": "dft", "energy_above_hull_meV_per_atom": 0, "magnetic_order": "antiferromagnetic"}, "notes_on_the_results": {"notes": ["Spin–orbit coupling is added to the collinear state by second variation. In r²SCAN the spin moments within atomic spheres are Fe ±3.63, O1 ±0.21 μB. This calculation leaves out the U, so its moments and gap differ from the ground state's. Without spin–orbit coupling, and on a rough k-mesh, the gap is about 2.1 eV.", "The spins come out lying in the plane at right angles to c. Along c they cost 0.122 meV per magnetic atom more, so K = −0.168 MJ/m³. In our tests on insulators semilocal functionals have missed by as much as this K, so which direction is easiest is in some doubt. The order has less symmetry than the crystal, and these directions are for one of its domains.", "In meV per magnetic atom, the energy along [110] less that along c is made of −0.168 from spin–orbit coupling in second variation and +0.046 from the dipolar fields between the atoms (without a sample's shape). Half the change in each element's spin–orbit energy is Sr +0.004, Fe −0.169, O −0.006, Br +0.001. That splits what two elements cause together equally between them, and would add up to the first part if second order were exact.", "Orbital moments are means over a site's atoms, projected on orthogonalised (Löwdin) atomic orbitals, in second variation, and positive where parallel to the atom's spin.", "The dipolar part is summed over the spin density of the run without spin–orbit coupling. It leaves out each atom's field on itself, taking an atom to be all the points that lie nearest to it. With touching spheres as the atoms, it would be +0.057 meV per magnetic atom, in place of +0.046.", "In its projected form, r²SCAN sees the spin density only along the direction that is being tested, so a tilt of the spins away from that direction has no exchange field.", "The finest k-mesh has 144 points, with a smearing of 0.05 eV. The directions are compared by their free energies at that smearing. The PAW data and the cutoff, of 594 eV, are the defaults of the DFT code."]}, "run_times": {"this_property": ["r²SCAN single point (28 atoms, 18 k-points, spin-polarised): 23 s on 8 vCPUs (Intel Xeon).", "NumPy and SciPy, dipolar sum over the spin density: 20 s on 8 vCPUs (Intel Xeon).", "r²SCAN single point with force-theorem magnetic anisotropy, continued from the converged state, 2 runs (28 atoms, 18 k-points, spin-polarised): 81 s and 3.6 min (144-point k-mesh for the non-self-consistent bands) on 8 vCPUs (Intel Xeon).", "Together these used 45 vCPU-minutes."]}}